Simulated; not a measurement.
{"formula": "AgMg5S6", "space_group": "C2/m", "property": "orbital make-up of the electronic states", "method": {"name": "r²SCAN, with Löwdin's projections of the states", "program": "our DFT code", "known_error": "In our tests on 61 crystals, our DFT code and VASP agreed within 0.05 eV on a centre and 1 point on a share nine times in ten, but another choice of orbitals often changes a share by 10 to 60% of itself, and typically moves a centre by 0.1 eV, or by 0.3 for an early metal's d and 0.7 for a metal's p."}, "notes": ["Our DFT code projects the states on free atoms' orbitals, made orthogonal by Löwdin's method, and our own script averages over energy, so counts and shares are approximate.", "A shell's centre is the mean energy of the middle 80% of its filled states, over all its element's atoms, and its marks are the means around their 10% and 90% points. Its count includes its share of the bonds, so a formally empty shell has one too.", "Energies are from the Fermi level, and states are counted down to −12 eV, or −17 for S 3p. A shell may have gaps between its marks, so its centre is a mean and needn't be a level. Weight in a distant band can pull a mark far out, and the centre too.", "Densities of states are of both spins, and are converged to about 5%, except beside narrow peaks and in dips. Those at the Fermi level are averaged over about 0.1 eV, so beside a steep edge they take in its tail.", "The rest of the states lies in shells that aren't named, such as most elements' outer s, or in no orbital, as between the atoms. Most metals' empty p shells aren't projected on, so their neighbours' counts and shares take in part of that weight."], "values": {"filled_shells": {"Ag 4d": {"electrons_per_atom": 9.7, "centre_eV": -3.65, "lower_mark_eV": -4.8, "upper_mark_eV": -1.6}, "S 3p": {"electrons_per_atom": 5.3, "centre_eV": -2.49, "lower_mark_eV": -4.6, "upper_mark_eV": -0.8}}, "states_at_the_fermi_level_per_eV_per_atom": 0.36, "mean_states_per_eV_per_atom_in_ranges_from_the_fermi_level": {"−1.5 to 0 eV": 0.57, "−0.3 to 0 eV": 0.38, "0 to 0.3 eV": 0.24, "0 to 1.5 eV": 0.056}, "shares_at_the_fermi_level_percent": {"S 3p": 75, "Ag 4d": 20, "the rest": 5}, "states_at_the_fermi_level_per_eV_per_atom_of_its_element": {"Ag 4d": 0.85, "S 3p": 0.54}}, "structure": {"cell": {"a": 6.472, "b": 11.02, "c": 6.476, "beta": 111.34}, "sites": [["Ag", "2a", 0, 0, 0], ["Mg", "2d", 0, 0.5, 0.5], ["Mg", "4g", 0, 0.3351, 0], ["Mg", "4h", 0, 0.1605, 0.5], ["S", "4i", 0.2663, 0, 0.7378], ["S", "8j", 0.2452, 0.1685, 0.2496]], "relaxed_in": "r²SCAN", "starting_structure": "a calculated one from the Alexandria database"}, "ground_state": {"method": "r²SCAN", "program": "our DFT code", "energy_above_hull_meV_per_atom": 71, "magnetic_order": "none"}, "notes_on_the_results": {"notes": ["Within 1.5 eV of the Fermi level the density of states, per eV and atom and averaged over about 0.1 eV, is highest (0.98) at −1.45 eV. Within 1.5 eV of the Fermi level it is lowest (0.000) at the upper end of that range.", "The remaining notes are on the crystal's structure and ground state.", "The ground state's Fermi level lies about 0.6 eV below a gap of about 2.3 eV, with 1 hole between them for every 12 atoms."]}, "run_times": {"this_property": ["Our DFT code, r²SCAN single point with density of states (12 atoms, 294 k-points, 1,859-point k-mesh for the density of states): 40 s on 16 vCPUs (AMD EPYC)."]}}